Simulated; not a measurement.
{"formula": "BeGeAs2", "space_group": "I-42d", "property": "point defect", "of": {"defect": "Al on Be's site"}, "method": {"name": "HSE06 supercell at one k-point, with the atoms held where r²SCAN left them after a search in PBEsol, and corrected for its size", "program": "VASP 6.6.1, with our DFT code for the band gap and the permittivities, and pydefect 0.10.1 for the correction", "known_error": "Twenty donors' levels were 0.13 eV from measured ones on average, but the eight deeper than 0.1 eV were 0.3 off and the worst 1.2."}, "notes": ["Charges from +1 to −1 were calculated, in a supercell of 48 atoms whose images lie 10.1 Å apart. There, at one mean-value k-point, away from Γ, VASP relaxed seven defect structures with PBEsol, and then, with r²SCAN, the best at each charge that the defect held. A relaxation stops, often at its first step in the second functional, once it is predicted to gain under 4 meV more in the first or 8 meV in the second, and that gain is counted. One that runs out of steps may have up to 50 meV left. The size correction (after Kumagai and Oba) uses a static permittivity of 12.1 to 12.3 by axis.", "Only the nearest neighbours are listed, so longer bonds may be left out.", "A shallow level's depth isn't the hybrid's own, since the model takes its mass and permittivity from the study in r²SCAN."], "caution": "Some of these results are doubtful; see the notes after them.", "values": {"host_band_gap_eV": 1.3, "stable_charges": [1, 0], "transition_levels": [{"charges": "+1/0", "above_valence_band_eV": 1.26, "below_conduction_band_eV": 0.03, "kind": "shallow donor"}]}, "structure": {"cell": {"a": 5.4, "c": 10.849}, "sites": [["Be", "4a", 0, 0, 0], ["Ge", "4b", 0, 0, 0.5], ["As", "8d", 0.2217, 0.25, 0.125]], "relaxed_in": "r²SCAN", "starting_structure": "a calculated one from the Materials Project"}, "ground_state": {"method": "r²SCAN", "program": "our DFT code", "energy_above_hull_meV_per_atom": 0, "magnetic_order": "none"}, "notes_on_the_results": {"notes": ["VASP then ran HSE06 on two of the defect's structures and on the perfect cell, with the atoms held. Those are the states that were stable in r²SCAN or might become so, and the hybrid hasn't tested any other charge. The valence-band top is the perfect cell's highest level, moved by r²SCAN's step from its k-point to the true top, and the gap of 1.3 eV is HSE06's by our DFT code.", "As the Fermi level rises through the gap, the defect's charge goes from +1 to 0. (+1/0) is shallow: no deeper state of its electron was found, and a hydrogen-like model with a calculated band mass of 0.36 free-electron masses binds it by roughly 0.033 eV. No negative state was found to be stable in the gap.", "Counting from the valence-band top, the study from r²SCAN's energies, in the same gap, has (+1/0) shallow, about 0.033 eV from the conduction-band bottom by a hydrogen-like model.", "At a charge of +1, it has 4 As at 2.41 Å, where Be had 4 As at 2.26 Å.", "In HSE06 some of the charge is in a band at a charge of 0, so that state is left out.", "At a charge of −1 the extra electrons spread widely from each of the search's usual starting structures that settled in PBEsol, whose conduction band lies too low. So three distorted starting structures were relaxed again at a k-point where that band lies 0.44 eV higher. None gave a settled structure with those electrons localised in the gap. A DX centre isn't ruled out.", "These further numbers aren't settled. A state at a charge of 0 isn't counted, since some of the charge is in a band. If it is counted, then by HSE06's own states, at +1 and 0, (+1/0) lies 0.05 eV below the conduction-band bottom. The energy of so spread an electron depends on the cell. At its one k-point, the perfect crystal's lowest empty level lies 0.31 eV above the conduction-band bottom, and the electron gains up to 0.14 eV by exchange with itself.", "The remaining notes are on the crystal's structure and ground state.", "At its size, the gap in r²SCAN is typically 20 to 40% too narrow, by our tests, and can be under half the real one."]}, "run_times": {"this_property": ["Our DFT code, r²SCAN single point (8 atoms, 75 k-points): 8 s on 4 vCPUs (AMD EPYC).", "Our DFT code, HSE06 single point with band energies (8 atoms, 5×5×5 k-mesh, bands at 4 k-points): 63 s on 16 vCPUs (AMD EPYC).", "Our DFT code, r²SCAN single point with band energies (8 atoms, 147 k-points, bands at 4 k-points): 8 s on 4 vCPUs (AMD EPYC).", "Our DFT code, r²SCAN DFPT Γ-point phonons, permittivity and Born charges with their ground state (8 atoms, 147 k-points, 8×8×8 k-mesh for the density and further k-points of its own for the field's response): 3.5 min on 4 vCPUs (Intel Xeon 6975P-C).", "pydefect, finite-size charge corrections, 7 runs: 2 s each on 4 vCPUs (Intel Xeon), summing to 14 s.", "Its runs, timed or not, include those on the perfect crystal, and the semilocal search for the defect's structures."]}}